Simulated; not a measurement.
{"formula": "Zr4Co2In3Sn2", "space_group": "P2/m", "property": "Mössbauer parameters", "of": {"nucleus": "119Sn"}, "method": {"name": "r²SCAN", "program": "dft", "known_error": "In our tests its isomer shifts missed 27 measured ones by 0.12 mm/s on average, and its splittings were typically a quarter off, and too large for tin(II)."}, "notes": ["The parameters are for atoms at rest. Velocities are for the γ ray of 23.87 keV. The splitting has the sign of eQVzz, for the excited level's tabulated quadrupole moment Q of −132 mb (Stone, IAEA, INDC(NDS)-0833, 2021).", "The hyperfine field rests on the calculated magnetic order, leaves out its orbital and dipolar parts, and isn't given as a value. At Sb in Pd₂MnSb it was 15% too large (Phys. Rev. C 13, OSTI 7362589).", "The isomer shift is against CaSnO₃ or SnO₂, from the density at the nucleus by a straight line that is fitted to the measured shifts of 27 sites. How well it ranks similar crystals hasn't been tested.", "Spin–orbit coupling is left out, which can move the gradients at and beside In and Sn. In our tests it moved some heavy elements' by next to nothing, and Bi's in Bi₂Se₃ by over half.", "The gradients are those of the magnetic state, whose order, uneven filling of the orbitals or slight distortion can give a site a gradient or an asymmetry that the structure's symmetry forbids.", "The remaining notes are on the crystal's structure and ground state.", "r²SCAN puts the magnetic metals Cr, Fe and Co too low in energy beside many of their compounds, so one that has been made can seem unstable, most of all where that element is among its competing phases.", "r²SCAN can give a metal moments that are too large, or that the real one lacks, and can choose the wrong order."], "structure": {"cell": {"a": 7.531, "b": 3.284, "c": 9.081, "beta": 93.29}, "sites": [["Zr", "2m", 0.2921, 0, 0.5584], ["Zr", "2m", 0.3162, 0, 0.145], ["Co", "2n", 0.4309, 0.5, 0.3651], ["In", "1b", 0, 0.5, 0], ["In", "2n", 0.0502, 0.5, 0.3306], ["Sn", "2n", 0.3409, 0.5, 0.8507]], "relaxed_in": "r²SCAN", "starting_structure": "a calculated one, made by putting other elements into a structure from the Materials Project or the Crystallography Open Database and relaxing it with the learned potential PET-OMat"}, "values": {"sites": {"Sn": {"isomer_shift_mm_per_s": 1.85, "quadrupole_splitting_mm_per_s": 1.09, "Vzz_1e21_V_per_m2": -12.7, "asymmetry": 0.49, "Vzz_axis": "at 13° to its shortest bond (to Co)", "contact_hyperfine_field_T": null}}}, "ground_state": {"method": "r²SCAN", "program": "dft", "energy_above_hull_meV_per_atom": 55, "magnetic_order": "antiferromagnetic"}, "notes_on_the_results": {"notes": ["At Sn the calculation gives a contact hyperfine field of size 8.6 T.", "By Löwdin's projections, Sn's valence shell holds 1.35 s and 2.87 p electrons, of which the p orbital along the axis of Vzz holds 1.04 electrons, and the two across it 0.91 each on average. These counts move charge from anions to cations, so they compare only between sites with like neighbours, and to about 0.03 electron. In our tests an imbalance of under 0.2 electron followed the gradient poorly. In a few test crystals an s electron was worth about +3.6 mm/s of shift, and a p electron −0.4."]}, "run_times": {"this_property": ["r²SCAN single point with electric field gradients, 2 runs (11 atoms, spin-polarised): 2.2 min (400 k-points) and 2.9 min (780 k-points) on 16 vCPUs (AMD EPYC).", "r²SCAN single point (11 atoms, 400 k-points, spin-polarised): 2.4 min on 16 vCPUs (AMD EPYC).", "Together these used 2.0 vCPU-hours."]}}